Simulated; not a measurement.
{"formula": "CaMnN2", "space_group": "Pnma", "property": "altermagnetism and spin splitting", "method": {"name": "r²SCAN", "program": "dft", "known_error": "Its classing of a given order agreed with a second analysis for all 137 antiferromagnets in our tests, so it is as sure as the calculated order and structure."}, "notes": ["In the calculated order, spins are opposed in all of the Mn–Mn pairs at 2.49 Å and in none at 3.20 Å. The real crystal's pattern can be another.", "The remaining notes are on the crystal's structure and ground state.", "r²SCAN can give a metal moments that are too large, or that the real one lacks, and can choose the wrong order."], "caution": "The crystal's structure or ground state is in some doubt; see the notes after the results.", "structure": {"cell": {"a": 5.586, "b": 3.202, "c": 11.373}, "sites": [["Ca", "4c", 0.0604, 0.25, 0.1605], ["Mn", "4c", 0.38, 0.25, 0.9401], ["N", "4c", 0.2133, 0.25, 0.5182], ["N", "4c", 0.2693, 0.25, 0.8025]], "relaxed_in": "r²SCAN", "starting_structure": "a calculated one from the Alexandria database"}, "values": {"is_altermagnet": false, "largest_spin_moment_within_a_sphere_μB": 1.62, "best_other_order_less_best_altermagnet_meV_per_magnetic_atom": -159}, "ground_state": {"method": "r²SCAN", "program": "dft", "energy_above_hull_meV_per_atom": 104, "magnetic_order": "antiferromagnetic"}, "notes_on_the_results": {"notes": ["It isn't an altermagnet, since an inversion takes one spin's atoms to the other's, which makes the two spins' bands the same at every k-point. Of the orders that were searched, the best altermagnet lies 159 meV per Mn higher. That compares the best order of each sort on the structure and k-points of the search's rougher runs, and so leaves out what each gains by relaxing.", "The remaining notes are on the crystal's structure and ground state.", "Another structure of this formula, one built by analogy with a form of MgMnN₂, in space group R-3m, lies 86 meV per atom below the crystal.", "Without a U, r²SCAN may turn an insulating nitride with moments into a metal: in our tests HSE06 opened a gap of over 0.3 eV in 12 of 40 such metals."]}}